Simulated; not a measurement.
{"formula": "Zn2P2O7", "space_group": "P-1", "property": "phonon spectrum", "method": {"name": "harmonic phonons by finite displacements in r²SCAN", "program": "Our DFT code for the forces and phonopy 4.13 for the interpolation, with our own scripts for the force constants and sums", "known_error": "In our tests of r²SCAN, 11 of 136 crystals with a measured structure had an imaginary mode, and in 7 crystals whose lowest mode was at 20i to 73i cm⁻¹, VASP's lay within 9 cm⁻¹ of it."}, "notes": ["The force constants are from frozen waves at 8 distinct wavevectors, on a superlattice that is at least 9 Å across.", "The LO–TO splitting is from Born charges and ε∞ found by perturbation theory in our DFT code with r²SCAN.", "The optical frequencies at Γ are without the shift of the longitudinal modes.", "The zone's boundary is listed only where a wave doubles the cell.", "The dispersion's lines are in the reciprocal axes of the conventional cell, and run from Γ up to the wave that doubles the primitive cell. A point with * is interpolated, which is least sure for the lowest branches, and can make a real mode imaginary. At ζ = 0 the longitudinal modes have their shift for that direction. On a superlattice under 10 Å across, a low mode with * can be off by half or more, as one was in our test of HfVGe.", "A negative frequency is an imaginary one.", "Wavevectors q are in the reciprocal axes of the conventional cell.", "The remaining notes are on the crystal's structure and ground state.", "The gap in r²SCAN is typically 20 to 30% too narrow, by our tests."], "caution": "Some of these results are doubtful; see the notes after them.", "structure": {"cell": {"a": 4.561, "b": 5.083, "c": 5.598, "alpha": 101.76, "beta": 100.49, "gamma": 100.63}, "sites": [["Zn", "2i", 0.4721, 0.3421, 0.7135], ["P", "2i", 0.0904, 0.7914, 0.7905], ["O", "1a", 0, 0, 0], ["O", "2i", 0.2148, 0.3868, 0.3752], ["O", "2i", 0.2735, 0.617, 0.9221], ["O", "2i", 0.2755, 0.9559, 0.6505]], "relaxed_in": "r²SCAN", "starting_structure": "a calculated one from the Open Quantum Materials Database"}, "values": {"has_imaginary_modes": true, "most_imaginary_frequency_cm-1": -33, "most_imaginary_at": "q = (1/2, 1/2, 0)", "highest_frequency_cm-1": 1240, "optical_frequencies_at_gamma_cm-1": [82, 108, 138, 147, 175, 175, 187, 194, 229, 285, 339, 342, 381, 400, 424, 424, 474, 509, 530, 531, 564, 574, 717, 932, 1036, 1048, 1075, 1100, 1120, 1137], "highest_longitudinal_frequency_at_gamma_cm-1": 1240, "frequencies_at_zone_boundary_cm-1": {"q = (1/2, 1/2, 0)": [-33, 97, 109, 112, 134, 135, 158, 175, 191, 204, 220, 234, 270, 321, 327, 364, 404, 424, 429, 434, 518, 545, 564, 573, 586, 711, 941, 1030, 1049, 1118, 1122, 1146, 1156], "q = (0, 0, 1/2)": [-21, 91, 102, 115, 118, 144, 164, 165, 192, 193, 220, 226, 243, 330, 352, 361, 398, 443, 443, 463, 516, 516, 545, 586, 614, 712, 955, 1036, 1077, 1078, 1126, 1127, 1177], "q = (1/2, 0, 1/2)": [29, 99, 110, 116, 121, 150, 165, 171, 209, 221, 225, 257, 259, 299, 339, 339, 381, 418, 440, 446, 509, 537, 544, 576, 614, 714, 952, 1020, 1081, 1085, 1107, 1128, 1189], "q = (1/2, 1/2, 1/2)": [42, 92, 101, 107, 116, 120, 154, 160, 167, 195, 213, 245, 270, 319, 362, 385, 404, 414, 420, 441, 512, 526, 551, 558, 583, 728, 957, 1020, 1077, 1085, 1110, 1132, 1166], "q = (0, 1/2, 0)": [47, 82, 106, 106, 140, 154, 174, 182, 203, 216, 222, 233, 265, 300, 322, 348, 392, 432, 442, 453, 511, 515, 565, 586, 603, 707, 979, 1037, 1043, 1070, 1107, 1146, 1213], "q = (1/2, 0, 0)": [76, 97, 108, 117, 126, 144, 174, 183, 194, 219, 221, 245, 250, 290, 324, 385, 386, 397, 445, 459, 518, 523, 548, 572, 581, 723, 970, 1024, 1028, 1087, 1109, 1131, 1222], "q = (0, 1/2, 1/2)": [81, 98, 108, 120, 135, 155, 157, 173, 197, 210, 232, 247, 250, 276, 340, 371, 392, 423, 432, 466, 505, 521, 536, 556, 606, 728, 958, 1028, 1043, 1067, 1111, 1143, 1204]}, "dispersion_cm-1": {"(ζ, 0, 0)": {"ζ = 0": [0, 0, 0, 86, 108, 139, 147, 175, 187, 194, 194, 277, 285, 339, 362, 381, 400, 424, 427, 476, 521, 531, 531, 564, 575, 717, 932, 1048, 1075, 1075, 1106, 1137, 1216], "ζ = 1/4*": [54, 71, 79, 111, 123, 143, 145, 177, 185, 198, 218, 254, 266, 330, 338, 379, 405, 415, 421, 472, 524, 526, 536, 569, 578, 720, 947, 1034, 1055, 1083, 1107, 1134, 1219], "ζ = 1/2": [76, 97, 108, 117, 126, 144, 174, 183, 194, 219, 221, 245, 250, 290, 324, 385, 386, 397, 445, 459, 518, 523, 548, 572, 581, 723, 970, 1024, 1028, 1087, 1109, 1131, 1222]}, "(0, ζ, 0)": {"ζ = 0": [0, 0, 0, 82, 108, 141, 147, 175, 184, 194, 194, 235, 285, 339, 358, 381, 400, 424, 425, 478, 509, 531, 564, 573, 593, 717, 970, 1036, 1048, 1075, 1103, 1137, 1220], "ζ = 1/4*": [55, 58, 69, 110, 122, 140, 159, 171, 191, 198, 208, 236, 277, 330, 333, 366, 398, 428, 430, 468, 510, 524, 564, 580, 599, 712, 975, 1037, 1045, 1073, 1105, 1142, 1216], "ζ = 1/2": [47, 82, 106, 106, 140, 154, 174, 182, 203, 216, 222, 233, 265, 300, 322, 348, 392, 432, 442, 453, 511, 515, 565, 586, 603, 707, 979, 1037, 1043, 1070, 1107, 1146, 1213]}, "(0, 0, ζ)": {"ζ = 0": [0, 0, 0, 92, 108, 146, 147, 175, 177, 194, 207, 250, 285, 339, 344, 381, 400, 424, 432, 474, 509, 531, 552, 564, 624, 717, 946, 1048, 1073, 1075, 1116, 1137, 1178], "ζ = 1/4*": [31, 55, 77, 108, 119, 126, 153, 176, 178, 195, 211, 240, 269, 333, 352, 367, 401, 430, 438, 471, 510, 525, 548, 575, 621, 715, 950, 1042, 1075, 1077, 1119, 1134, 1177], "ζ = 1/2": [-21, 91, 102, 115, 118, 144, 164, 165, 192, 193, 220, 226, 243, 330, 352, 361, 398, 443, 443, 463, 516, 516, 545, 586, 614, 712, 955, 1036, 1077, 1078, 1126, 1127, 1177]}}, "density_of_states": {"bin_width_cm-1": 100, "percent_of_modes": [7, 20, 12, 11, 10, 14, 1, 3, 0, 3, 9, 9, 1], "percent_imaginary": 0.4}, "mean_frequency_cm-1": null, "zero_point_energy_meV_per_atom": null, "vibrational_entropy_J_per_K_mol_atoms": null, "isochoric_heat_capacity_J_per_K_mol_atoms": null}, "ground_state": {"method": "r²SCAN", "program": "our DFT code", "energy_above_hull_meV_per_atom": 8, "magnetic_order": "none"}, "notes_on_the_results": {"notes": ["There are imaginary modes at 2 of the 8 wavevectors that were calculated. The lowest calculated mode is 33i cm⁻¹ at q = (1/2, 1/2, 0). It has 53% of its kinetic energy on O and 40% on Zn. O moves furthest. So the crystal would distort at 0 K, unless zero-point motion prevents it. Heat can make such a structure stable, which harmonic phonons can't show.", "The sums over the modes don't count as values, since they need every mode to be real. With every imaginary mode, which is 0.4% of all, taken as a real one of the same size, the sums over the zone give a mean frequency of 480 cm⁻¹, a zero-point energy of 89.2 meV per atom, and at 298 K an entropy of 17.9 and a heat capacity of 16.5 J/(K·mol of atoms). The lowest gap in the spectrum runs from 481 to 501 cm⁻¹.", "The remaining notes are on the crystal's structure and ground state.", "The crystal's relaxation began in space group P1 with 11 atoms in the primitive cell, and ended within 0.03 Å of the higher symmetry of space group P-1.", "The crystal lies 8 meV per atom above another structure of this formula, one from the Materials Project in space group Pbcm."]}, "run_times": {"this_property": ["Our DFT code, r²SCAN single point, 163 runs: from 14 s (11 atoms, 96 k-points) to 77 s (22 atoms, 48 k-points) on 4 vCPUs (Intel Xeon), summing to 90 min.", "Our DFT code, r²SCAN DFPT permittivity and Born charges with their ground state (11 atoms, 80 k-points, further k-points of its own for the field's response): 24 s on 16 vCPUs (Intel Xeon).", "phonopy, phonon spectrum and thermal properties from given force constants (11 atoms): 6 s on 4 vCPUs (AMD EPYC).", "phonopy, phonon density of states from given force constants (11 atoms): 3 s on 4 vCPUs (AMD EPYC).", "phonopy, phonon dispersion from given force constants (11 atoms): 1 s on 4 vCPUs (AMD EPYC).", "Together these used 6.1 vCPU-hours."]}}